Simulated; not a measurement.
{"formula": "La4MgCo", "space_group": "C2/c", "property": "Bader charges", "method": {"name": "r²SCAN, with Bader's analysis of the density", "program": "our DFT code", "known_error": "In our tests on over 100 crystals, our DFT code's and VASP's mean charges of an element differed by 0.01 e in the median, and by about 0.3 e at most, in perchlorates, where our DFT code's match a calculation with all the electrons."}, "notes": ["Sites are numbered by element in the order of the structure's list, and are given only where an element's atoms differ by 0.05 e or more.", "A Bader charge is not an oxidation state: in a salt it's usually smaller, and in an alloy it also counts how the atoms share the space.", "Our own script averages the atoms' charges, and gives any maximum of the density on a bond between two like atoms of a non-metal or metalloid to those atoms.", "Electrons between the atoms, as in an electride, count as an atom's unless the density has a maximum there.", "The remaining notes are on the crystal's structure and ground state.", "r²SCAN puts the magnetic metals Cr, Fe and Co too low in energy beside many of their compounds, so one that has been made can seem unstable, most of all where that element is among its competing phases.", "r²SCAN can give a metal moments that are too large, or that the real one lacks, and can choose the wrong order."], "caution": "The crystal's structure or ground state is in some doubt; see the notes after the results.", "structure": {"cell": {"a": 9.475, "b": 13.005, "c": 6.301, "beta": 107.42}, "sites": [["La", "8f", 0.1104, 0.1532, 0.0481], ["La", "8f", 0.2173, 0.4042, 0.3894], ["Mg", "4e", 0, 0.6186, 0.25], ["Co", "4e", 0, -0.0018, 0.25]], "relaxed_in": "r²SCAN", "starting_structure": "a calculated one from the Alexandria database"}, "values": {"mean_charges_e": {"La": 0.54, "Mg": -0.76, "Co": -1.4}, "charges_of_unlike_sites_e": {"La1": 0.43, "La2": 0.65}, "mean_basin_volumes_Å3": {"La": 32.5, "Mg": 33.5, "Co": 21.7}}, "ground_state": {"method": "r²SCAN", "program": "our DFT code", "energy_above_hull_meV_per_atom": 60, "magnetic_order": "ferromagnetic"}, "notes_on_the_results": {"notes": ["The remaining notes are on the crystal's structure and ground state.", "The crystal's relaxation moved far from the starting structure.", "Another structure of this formula, one from the Materials Project in space group F-43m, lies 41 meV per atom below the crystal."]}, "run_times": {"this_property": ["Our DFT code, r²SCAN single point with Bader charges (12 atoms, 240 k-points, spin-polarised): 2.4 min on 16 vCPUs (Intel Xeon)."]}}